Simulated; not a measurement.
{"reaction": "Sb(OMe)3 → Sb(OMe)2 + OMe", "what": "Loss of OMe from trimethoxoantimony as a radical, in the gas", "ligands": {"OMe": "methoxo"}, "about": "Each species is calculated as one uncharged molecule in vacuum, in its lowest form found, whatever its form in a real solid, liquid or vapour. Molecules are chosen to fill series, and some have never been made.", "series": ["Loss of OMe from M(OMe)3 as a radical, in the gas", "Loss of X from SbX3 as a radical, in the gas", "Loss of OMe from Sb(OMe)Z2 as a radical, in the gas"], "method": {"program": "Our DFT code, in Gaussian basis sets, with all electrons and scalar relativity (X2C).", "structures": "Shapes, conformers and spins were searched with the learned potential OrbMol-v2. The lowest few of each spin were then relaxed in PBE0-D3(BJ), which also gave the harmonic vibrations. That used x2c-TZVPPall on C and H, and the energies' basis on other atoms.", "energies": "Single points on those structures, each with a search for lower electronic states, in x2c-TZVPPall (quadruple zeta from K on) with added diffuse functions, and with no counterpoise correction. Open shells are unrestricted, and so is a singlet where that lowers it. Each species has the spin that is lowest in ωB97M-V, which is the main method. ωB97M(2) is a double hybrid.", "CCSD(T)": "On restricted Hartree–Fock orbitals, in x2c-TZVPPall, plus MP2's change on going to x2c-QZVPPall with added diffuse functions. Hf to Hg instead have cc-pwCVTZ-PP and cc-pwCVQZ-PP, with core potentials. The valence is correlated, with any shells just under it, and the rest is frozen. It isn't extrapolated to a complete basis.", "ωB97M-V in PySCF": "A repeat in a second code, PySCF, on the same structures, in def2-TZVPPD, which has core potentials beyond Kr and otherwise no relativity.", "thermal_terms": "An ideal gas at 1 bar, of rigid rotors with PBE0-D3(BJ)'s unscaled harmonic vibrations. The entropy of modes under about 100 cm⁻¹ is damped by Grimme's formula. Only one conformer counts, so entropies and free energies of floppy molecules are rough. All the methods share these terms, and the spin–orbit shift.", "charges_and_bond_orders": "Intrinsic charges and spin populations come from our DFT code's own form of intrinsic atomic orbitals, and bond orders are Wiberg–Mayer indices in similar orbitals.", "spin_orbit_coupling": "Its shift is that of self-consistent two-component PBE0, in a triple-zeta basis with spin–orbit core potentials on heavy atoms. A light degenerate radical has its first-order lowering instead, and a free F, Cl or Br atom has its hydride's shift plus that lowering (an atom's from our DFT code's built-in PBE atom)."}, "check_against_measurements": "This reaction counts as unchecked, as the check had too few cases like it. On 36 measured main-group bond enthalpies (nearly all to H, halogens or alkyls, and none of them to Ga or In), ωB97M-V is off by a mean of 10 kJ/mol (3.1%), and passes the marks that were set beforehand.", "check_of_the_search": "Of 139 random reactions that were searched again, with 2.5 times the effort and other random starts, 0 of 263 species and 2 of 32 saddles came out over 4 kJ/mol lower. The largest fall in a barrier was 41 kJ/mol (13%). The reaction enthalpies moved by a mean of 0.1 kJ/mol (0.04%). That leaves out 1 whose repeat hadn't ended.", "products_less_reactants": {"enthalpy_at_298_K_kJ_per_mol": {"ωB97M-V": 313.2, "PBE0-D3(BJ)": 299.1, "r²SCAN-D4": 297.8, "ωB97M(2)": 323.6, "CCSD(T)": 323.5, "ωB97M-V in PySCF": 310.6}, "agreement": "The 6 values agree on its sign. They span 26 kJ/mol, or 8% of ωB97M-V's.", "its_parts_kJ_per_mol": {"ωB97M-V electronic energy": 329.0, "spin–orbit shift": -2.1, "PBE0-D3(BJ) zero-point energy": -16.0, "heating to 298 K": 2.3}, "PBE0-D3(BJ)_entropy_at_298_K_J_per_mol_K": 171, "ωB97M-V_Gibbs_energy_at_1_bar_kJ_per_mol": {"298 K": 262, "500 K": 227, "700 K": 192}, "D3(BJ)_dispersion's_part_of_PBE0's_value_kJ_per_mol": 10.5}, "the_broken_bond_in_PBE0-D3(BJ)": {"ligand": "OMe", "distances_Å": {"Sb–O": 1.96}, "bond_order": 0.72, "relaxed_force_constant_N_per_m": 303, "ligand's_intrinsic_charge_e": -0.5, "ligand's_Bader_charge_e": -0.65, "electronic_energy_to_part_the_unrelaxed_fragments_kJ_per_mol": 326, "their_relaxation_afterwards_kJ_per_mol": {"the rest": -6, "the ligand": -6}}, "ceilings_on_the_rate": {"method": "A rough ceiling, as no path was searched: the equilibrium constant, times the rate at which the two products would rejoin if every collision of hard spheres 5 Å across did so, and at most kT/h. A barrier to rejoining, a change of spin or the need to line up makes the real rate lower, perhaps by powers of ten. It's the forward rate alone, in the high-pressure limit, so a small molecule at a reactor's pressure can be far slower, and a surface far faster. The rates aren't checked against measurements, and an error of 10 kJ/mol changes one 8-fold at 300 °C. The methods share their entropies, whose error can be tenfold too, and isn't in the spread.", "200 °C": {"log10_of_the_rate_per_s": {"ωB97M-V": -15.7, "PBE0-D3(BJ)": -14.1, "r²SCAN-D4": -14.0, "ωB97M(2)": -16.8, "CCSD(T)": -16.8}, "spread_across_methods_in_powers_of_ten": 2.9, "in_ωB97M-V": {"set_by": "the products' parting", "ΔH_kJ_per_mol": 312, "log10_of_the_prefactor_of_exp(−ΔH/RT)_per_s": 18.8}}, "300 °C": {"log10_of_the_rate_per_s": {"ωB97M-V": -9.7, "PBE0-D3(BJ)": -8.4, "r²SCAN-D4": -8.3, "ωB97M(2)": -10.6, "CCSD(T)": -10.6}, "spread_across_methods_in_powers_of_ten": 2.4, "in_ωB97M-V": {"set_by": "the products' parting", "ΔH_kJ_per_mol": 311, "log10_of_the_prefactor_of_exp(−ΔH/RT)_per_s": 18.7}}, "400 °C": {"log10_of_the_rate_per_s": {"ωB97M-V": -5.5, "PBE0-D3(BJ)": -4.4, "r²SCAN-D4": -4.3, "ωB97M(2)": -6.3, "CCSD(T)": -6.2}, "spread_across_methods_in_powers_of_ten": 2.0, "in_ωB97M-V": {"set_by": "the products' parting", "ΔH_kJ_per_mol": 310, "log10_of_the_prefactor_of_exp(−ΔH/RT)_per_s": 18.6}}}, "species": [{"species": "Sb(OMe)3", "name": "trimethoxoantimony", "formula": "C3H9O3Sb", "spin": "singlet", "starts_relaxed": {"by the learned potential": 32, "by DFT, until clearly higher": 2}, "in_PBE0-D3(BJ)": {"bonds_to_the_centre": [{"ligand": "OMe", "count": 1, "distances_Å": {"Sb–O": 1.95}, "bond_order": 0.75, "relaxed_force_constant_N_per_m": 309, "ligand's_intrinsic_charge_e": -0.49}, {"ligand": "OMe", "count": 1, "distances_Å": {"Sb–O": 1.96}, "bond_order": 0.72, "relaxed_force_constant_N_per_m": 303, "ligand's_intrinsic_charge_e": -0.5}, {"ligand": "OMe", "count": 1, "distances_Å": {"Sb–O": 1.935}, "bond_order": 0.78, "relaxed_force_constant_N_per_m": 330, "ligand's_intrinsic_charge_e": -0.48}], "angles_degrees": {"O–Sb–O": [93, 96, 102]}, "centre's_charge_e": {"intrinsic": 1.46, "Bader": 1.92}, "dipole_moment_D": 1.25, "highest_filled_level_eV": -7.69, "orbital_gap_eV": 6.93, "zero_point_energy_kJ_per_mol": 328.3, "entropy_at_298_K_J_per_mol_K": 444, "strongest_harmonic_infrared_bands_[cm⁻¹,km/mol]": [[538, 104], [549, 95], [1085, 92], [1098, 297], [1117, 205]], "atoms_Å": "Sb 0.000 0.000 0.000; C -2.097 1.642 -1.315; O -1.116 1.570 -0.305; H -3.052 1.241 -0.960; H -1.807 1.095 -2.218; H -2.241 2.692 -1.580; C 1.195 0.663 -2.590; O 0.446 -0.299 -1.885; H 1.358 0.289 -3.603; H 0.671 1.623 -2.658; H 2.178 0.842 -2.137; C -2.090 -1.843 -1.085; O -1.305 -1.430 0.015; H -2.277 -2.914 -0.982; H -3.052 -1.322 -1.087; H -1.589 -1.668 -2.039"}}, {"species": "Sb(OMe)2", "name": "dimethoxoantimony", "formula": "C2H6O2Sb", "spin": "doublet", "⟨S²⟩_in_ωB97M-V": 0.754, "starts_relaxed": {"by the learned potential": 32, "by DFT, until clearly higher": 2}, "in_PBE0-D3(BJ)": {"bonds_to_the_centre": [{"ligand": "OMe", "count": 2, "distances_Å": {"Sb–O": 1.958}, "bond_order": 0.81, "relaxed_force_constant_N_per_m": 307, "ligand's_intrinsic_charge_e": -0.47}], "angles_degrees": {"O–Sb–O": [97]}, "centre's_charge_e": {"intrinsic": 0.94, "Bader": 1.26}, "centre's_intrinsic_spin_population": 0.91, "dipole_moment_D": 0.0, "highest_filled_level_eV": -5.59, "orbital_gap_eV": 3.08, "zero_point_energy_kJ_per_mol": 216.9, "entropy_at_298_K_J_per_mol_K": 382, "strongest_harmonic_infrared_bands_[cm⁻¹,km/mol]": [[538, 105], [1081, 172], [1102, 212], [3008, 151], [3071, 73]], "atoms_Å": "Sb 0.000 0.000 0.000; C -2.836 -0.646 -0.489; O -1.553 -1.171 -0.227; H -2.821 0.117 -1.274; H -3.278 -0.204 0.411; H -3.476 -1.467 -0.819; C -0.308 0.332 -2.915; O -0.200 0.996 -1.674; H -1.014 -0.504 -2.880; H 0.663 -0.051 -3.249; H -0.666 1.054 -3.652"}}, {"species": "OMe", "name": "methoxyl radical", "formula": "CH3O", "smiles": "C[O]", "spin": "doublet", "⟨S²⟩_in_ωB97M-V": 0.754}], "run_times": ["search over shapes, conformers and spins, with the learned potential OrbMol-v2, 3 runs (5 to 16 atoms): 16 to 136 s each on 4 vCPUs (AMD EPYC).", "PBE0-D3(BJ) relaxations and vibrations, in our DFT code (16 atoms): 222 s on 8 vCPUs (AMD EPYC).", "single points in four functionals, with PBE0's charges and bond orders, in our DFT code (16 atoms): 112 s on 8 vCPUs (AMD EPYC).", "PBE0-D3(BJ) relaxations and vibrations, in our DFT code, 2 runs (5 to 11 atoms): 26 to 291 s each on 4 vCPUs (AMD EPYC).", "single points in four functionals, with PBE0's charges and bond orders, in our DFT code, 2 runs (5 to 11 atoms): 17 to 106 s each on 4 vCPUs (AMD EPYC).", "PBE0 single points without and with spin–orbit coupling, in our DFT code, 3 runs (5 to 16 atoms): 7 to 52 s each on 4 vCPUs (AMD EPYC).", "CCSD(T) in a triple-zeta basis, and MP2 in a quadruple-zeta one, in our DFT code, 2 runs (11 to 16 atoms): 290 to 308 s each on 16 vCPUs (AMD EPYC).", "CCSD(T) in a triple-zeta basis, and MP2 in a quadruple-zeta one, in our DFT code (5 atoms): 16 s on 4 vCPUs (AMD EPYC).", "PBE0-D3(BJ) single points of the two unrelaxed fragments, in our DFT code (11 atoms): 13 s on 4 vCPUs (AMD EPYC)."]}